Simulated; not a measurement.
{"material": "P4₂/mnm RuO₂(110) on Pm-3m LaPb₃(100)", "family": "joints between two conductors", "design": {"substrate": "LaPb3", "film": "RuO2", "fit": 1}, "method": "One abrupt interface between two stoichiometric slabs in vacuum, at 0 K, with the film strained to the substrate. Indices are on the axes of each space group's standard setting. Each crystal was relaxed beforehand in r²SCAN+rVV10 in VASP. The learned potential PET-MAD ranked its faces and endings, and with D3 chose the arrangement, and but for magnetic metals and some other magnets set the film's thinning and inner displacements and each slab's far face, which DFT holds as they are. r²SCAN+rVV10 in our DFT code (PAW, 480 eV, dipole correction) relaxed up to 6 Å on each side of the interface, and the same atoms of each slab alone, for up to three pairs of endings. The values are those of the pair with the highest work of separation less the cost of its two cuts, which is the potential's less what the bare slabs gain in DFT.", "check_against_measurements": {"summary": "The works were compared with published values for 30 pairs. The 6 pairs of solid elements, whose values rest on estimated surface energies, were 0.27 J/m² off (root mean square), but the 24 of a metal on a carbide, nitride or boride, mostly measured as liquid drops and then raised by 28% (the median by which the solid metals' calculated surface energies exceed their liquids' measured surface tensions), were 1.3 J/m² too high on average, and their differences hardly beat predicting none (1.15 against 1.26 J/m²). The work functions of 41 faces, nearly all of elements, were 0.31 eV off, and 0.11 eV too low on average. Works between other compounds, and the distance, are unchecked. About a fifth of the library was added after this comparison: most of its magnets, ordered alloys and semimetals, every crystal of over 24 atoms, and those with Pr, Nd or a noble gas.", "properties": {"work of separation": {"bar": "missed, with an error in a change of 1.18 J/m², against a bar of 0.45 and 1.44 for predicting no change", "least_change_taken_as_resolved": "1.45 J/m²"}, "contact potential": {"bar": "missed, with an error in a change of 0.41 eV, against a bar of 0.30 and 0.82 for predicting no change", "least_change_taken_as_resolved": "0.45 eV"}}}, "warnings": ["Nothing tests how far the two crystals would react in time, or whether this interface could be grown. Other faces, endings or oxygen contents can give very different values."], "caution": "Some of these results are doubtful; see the notes after them.", "substrate": {"formula": "LaPb3", "space_group": "Pm-3m", "lattice_lengths_A": [4.921, 4.921, 4.921], "face": "(100)", "cells_in_the_ending": 1, "outer_planes_before_relaxing": "LaPb, Pb₂ at 2.5 Å", "on_the_relaxed_bare_face": "each element's outermost atom lies at a depth of 0.0 Å for Pb and 0.3 Å for La", "bare_work_function_eV": 3.33}, "film": {"formula": "RuO2", "space_group": "P4_2/mnm", "lattice_lengths_A": [4.469, 4.469, 3.11], "face": "(110)", "cells_in_the_ending": 1, "outer_planes_before_relaxing": "O, Ru₂O₂ at 1.2 Å, O at 2.5 Å", "on_the_relaxed_bare_face": "each element's outermost atom lies at a depth of 0.0 Å for O and 1.1 Å for Ru", "note": "The lattice lengths are the unstrained crystal's, and the bare levels the strained film's.", "bare_work_function_eV": 5.49}, "fit": "5 cells of RuO₂(110) on 4 of LaPb₃(100), with [1-11] along [011], in 96.9 Å² and 168 atoms; the film is strained by +0.1% and −1.5% in the plane and +0.2% along its normal", "values": {"work_of_separation_J_per_m2": 2.95, "shortest_distance_across_A": 2.19, "contact_potential_eV": 2.16}, "standard_errors": {}, "definitions": {"work_of_separation_J_per_m2": "The energy to part the interface into two relaxed slabs, with the film still strained.", "shortest_distance_across_A": "The shortest distance between an atom of the substrate and one of the film.", "contact_potential_eV": "The film's work function less the substrate's, on the bare faces that join."}, "search": ["the learned potential PET-MAD, with D3's dispersion, relaxed 32 placings of 2 pairs of endings, and has a work of separation of 2.84 J/m² for this one", "LaPb₃ ends, before relaxing and in one cell of its face, in LaPb, Pb₂ at 2.5 Å", "RuO₂ ends, before relaxing and in one cell of its face, in O, Ru₂O₂ at 1.2 Å, O at 2.5 Å"], "other_endings": ["in the same DFT with LaPb₃ ending in Pb₂, LaPb at 2.5 Å, which ranks 1.54 J/m² behind: contact potential +1.35 eV and work of separation 1.41 J/m², with a bare work function of 4.14 eV for LaPb₃ and O–Pb nearest across (its joined cell's furthest atom, of Pb, moved 1.01 Å)"], "bonding": "shortest distance across 2.19 Å (O–La, the film's atom first); contacts within 1.17 times their covalent radii and 0.7 Å of both atoms' shortest: O–La 12.4 per nm² at 2.19–2.53 Å, O–Pb 4.1 per nm² at 2.40–2.44 Å, Ru–Pb 4.1 per nm² at 2.92–2.93 Å, Ru–La 2.1 per nm² at 2.98–2.99 Å", "structure": {"cell_A": [[4.921, 4.921, 0.0], [-9.842, 9.842, 0.0], [0.0, 0.0, 40.32]], "symbols": "Pb Pb La Pb Pb Pb La Pb Pb Pb La Pb Pb Pb La Pb Pb Pb La Pb Pb Pb La Pb Pb Pb La Pb Pb Pb La Pb Pb Pb La Pb Pb Pb La Pb Pb Pb La Pb Pb Pb La Pb O Ru Ru O O O O Ru Ru O O O O Ru Ru O O O O Ru Ru O O O O Ru Ru O O O O Ru Ru O O O O Ru Ru O O O O Ru Ru O O O O Ru Ru O O O O Ru Ru O O O O Ru Ru O O O O Ru Ru O O O O Ru Ru O O O O Ru Ru O O O O Ru Ru O O O O Ru Ru O O O O Ru Ru O O O O Ru Ru O O O O Ru Ru O O O O Ru Ru O O O", "substrate_atoms": 48, "positions_from_the_learned_potential_A": [[-4.92, 7.38, 7.14], [-2.47, 4.91, 7.13], [-0.01, 9.84, 9.9], [-2.46, 7.38, 9.4], [-4.92, 7.38, 12.23], [-2.46, 4.92, 12.23], [-4.92, 4.92, 14.69], [-2.46, 7.38, 14.69], [-4.84, 7.41, 17.09], [-2.45, 4.93, 17.18], [-4.53, 5.52, 20.01], [-2.16, 7.82, 19.72], [-4.92, 12.3, 7.14], [-2.47, 9.83, 7.13], [-4.93, 9.84, 9.9], [-2.46, 12.3, 9.4], [-4.92, 12.3, 12.23], [-2.46, 9.84, 12.23], [-4.92, 9.84, 14.69], [-2.46, 12.3, 14.69], [-4.92, 12.29, 17.02], [-2.41, 9.92, 17.31], [-5.5, 9.17, 20.02], [-3.32, 11.77, 19.77], [0.0, 2.46, 7.14], [-7.39, 9.83, 7.13], [4.91, 4.92, 9.9], [-7.38, 12.3, 9.4], [0.0, 2.46, 12.23], [-7.38, 9.84, 12.23], [0.0, 0.0, 14.69], [2.46, 2.46, 14.69], [-0.05, 2.48, 17.09], [-7.38, 9.84, 17.12], [0.66, 0.81, 20.03], [-6.42, 12.96, 19.79], [0.0, 7.38, 7.14], [2.45, 4.91, 7.13], [-0.01, 4.92, 9.9], [2.46, 7.38, 9.4], [0.0, 7.38, 12.23], [2.46, 4.92, 12.23], [0.0, 4.92, 14.69], [2.46, 7.38, 14.69], [0.02, 7.39, 17.35], [2.47, 4.89, 17.31], [-0.28, 4.46, 19.99], [2.26, 7.07, 19.69], [-4.38, 10.9, 33.19], [-6.35, 6.95, 31.91], [-4.88, 12.37, 32.09], [-7.96, 8.06, 32.05], [-5.72, 8.81, 32.06], [-4.38, 10.89, 30.8], [-6.34, 6.96, 30.04], [-4.38, 10.9, 28.86], [-6.84, 8.43, 28.83], [-5.02, 9.04, 28.84], [-3.73, 12.75, 28.85], [-6.35, 6.96, 27.61], [-4.37, 10.9, 26.91], [-6.35, 6.96, 25.69], [-4.87, 12.37, 25.67], [-7.98, 8.05, 25.67], [-5.7, 8.81, 25.68], [-4.4, 10.87, 24.45], [-6.32, 6.97, 23.75], [-4.35, 10.93, 22.48], [-6.85, 8.42, 22.56], [-5.01, 9.05, 22.38], [-3.73, 12.77, 22.5], [-6.18, 7.0, 21.04], [-5.36, 13.85, 33.19], [-7.34, 9.91, 31.91], [3.98, 5.48, 32.09], [0.89, 1.17, 32.05], [-6.7, 11.76, 32.06], [-5.36, 13.85, 30.8], [-7.33, 9.91, 30.04], [-5.36, 13.85, 28.86], [-7.82, 11.39, 28.83], [-6.01, 11.99, 28.84], [0.2, 0.94, 28.85], [-7.33, 9.91, 27.61], [-5.36, 13.85, 26.91], [-7.33, 9.91, 25.68], [4.0, 5.49, 25.66], [0.89, 1.17, 25.68], [-6.68, 11.77, 25.67], [-5.33, 13.87, 24.45], [-7.33, 9.91, 23.75], [-5.4, 13.81, 22.47], [-7.82, 11.39, 22.56], [-6.02, 11.97, 22.51], [0.18, 0.93, 22.38], [-7.34, 9.91, 21.15], [-1.43, 2.04, 33.19], [1.52, 3.02, 31.91], [-1.92, 3.51, 32.09], [-0.09, 4.12, 32.05], [2.15, 4.87, 32.06], [-1.43, 2.04, 30.8], [1.53, 3.02, 30.04], [-1.43, 2.04, 28.86], [1.04, 4.5, 28.83], [2.85, 5.1, 28.84], [-0.78, 3.89, 28.85], [1.53, 3.02, 27.61], [-1.42, 2.04, 26.91], [1.53, 3.02, 25.69], [-1.91, 3.51, 25.67], [-0.1, 4.12, 25.68], [2.18, 4.88, 25.67], [-1.38, 2.05, 24.41], [1.5, 3.01, 23.75], [-1.48, 2.03, 22.42], [1.07, 4.51, 22.56], [2.85, 5.09, 22.49], [-0.79, 3.92, 22.35], [1.35, 2.97, 21.04], [-2.41, 4.99, 33.19], [0.54, 5.97, 31.91], [-2.91, 6.47, 32.09], [-1.07, 7.07, 32.05], [1.17, 7.82, 32.06], [-2.41, 4.99, 30.8], [0.55, 5.98, 30.04], [-2.41, 4.99, 28.86], [0.05, 7.45, 28.83], [-3.05, 3.14, 28.84], [-1.77, 6.85, 28.85], [0.54, 5.98, 27.61], [-2.41, 4.99, 26.91], [0.55, 5.97, 25.68], [-2.91, 6.47, 25.67], [-1.09, 7.07, 25.68], [1.19, 7.83, 25.68], [-2.41, 4.99, 24.48], [0.56, 5.97, 23.75], [-2.41, 4.98, 22.56], [0.05, 7.45, 22.57], [-3.09, 3.17, 22.51], [-1.74, 6.81, 22.51], [0.62, 6.07, 21.19], [-3.39, 7.94, 33.19], [-0.45, 8.92, 31.91], [-3.89, 9.42, 32.09], [-2.06, 10.03, 32.05], [-4.74, 5.85, 32.06], [-3.4, 7.94, 30.8], [-0.44, 8.93, 30.04], [-3.4, 7.94, 28.86], [-0.93, 10.4, 28.83], [-4.04, 6.09, 28.84], [-2.75, 9.8, 28.85], [-0.44, 8.93, 27.61], [-3.39, 7.94, 26.91], [-0.45, 8.93, 25.69], [-3.89, 9.41, 25.65], [-2.08, 10.02, 25.67], [-4.72, 5.86, 25.68], [-3.44, 7.92, 24.41], [-0.47, 8.93, 23.75], [-3.35, 7.94, 22.42], [-0.98, 10.39, 22.56], [-4.04, 6.06, 22.36], [-2.75, 9.8, 22.49], [-0.53, 8.83, 21.19]], "relaxed_positions_A": [[-4.92, 7.38, 7.14], [-2.47, 4.91, 7.13], [-0.01, 9.84, 9.9], [-2.46, 7.38, 9.4], [-4.92, 7.38, 12.23], [-2.46, 4.92, 12.23], [-4.92, 4.92, 14.69], [-2.46, 7.38, 14.69], [-4.89, 7.42, 17.14], [-2.45, 4.94, 17.18], [-4.62, 5.49, 20.0], [-2.14, 7.69, 19.81], [-4.92, 12.3, 7.14], [-2.47, 9.83, 7.13], [-4.93, 9.84, 9.9], [-2.46, 12.3, 9.4], [-4.92, 12.3, 12.23], [-2.46, 9.84, 12.23], [-4.92, 9.84, 14.69], [-2.46, 12.3, 14.69], [-4.93, 12.29, 17.06], [-2.45, 9.88, 17.38], [-5.51, 9.16, 20.04], [-3.35, 11.79, 19.85], [0.0, 2.46, 7.14], [-7.39, 9.83, 7.13], [4.91, 4.92, 9.9], [-7.38, 12.3, 9.4], [0.0, 2.46, 12.23], [-7.38, 9.84, 12.23], [0.0, 0.0, 14.69], [2.46, 2.46, 14.69], [-0.03, 2.46, 17.14], [-7.39, 9.85, 17.13], [0.68, 0.81, 20.06], [-6.4, 12.95, 19.86], [0.0, 7.38, 7.14], [2.45, 4.91, 7.13], [-0.01, 4.92, 9.9], [2.46, 7.38, 9.4], [0.0, 7.38, 12.23], [2.46, 4.92, 12.23], [0.0, 4.92, 14.69], [2.46, 7.38, 14.69], [0.02, 7.4, 17.37], [2.48, 4.92, 17.37], [-0.22, 4.46, 19.99], [2.23, 7.16, 19.78], [-4.38, 10.89, 33.21], [-6.36, 6.95, 31.93], [-4.88, 12.36, 32.11], [-7.97, 8.05, 32.06], [-5.73, 8.8, 32.08], [-4.39, 10.89, 30.82], [-6.35, 6.95, 30.06], [-4.39, 10.89, 28.88], [-6.84, 8.43, 28.85], [-5.03, 9.04, 28.86], [-3.74, 12.74, 28.86], [-6.35, 6.95, 27.63], [-4.38, 10.89, 26.93], [-6.35, 6.95, 25.71], [-4.87, 12.37, 25.68], [-7.99, 8.05, 25.7], [-5.7, 8.8, 25.7], [-4.39, 10.87, 24.47], [-6.35, 6.95, 23.78], [-4.36, 10.92, 22.46], [-6.85, 8.42, 22.61], [-5.03, 9.05, 22.42], [-3.72, 12.77, 22.52], [-6.22, 7.0, 21.09], [-5.37, 13.84, 33.21], [-7.34, 9.9, 31.93], [3.98, 5.48, 32.11], [0.89, 1.16, 32.06], [-6.71, 11.75, 32.08], [-5.37, 13.84, 30.82], [-7.33, 9.91, 30.06], [-5.37, 13.84, 28.88], [-7.83, 11.38, 28.85], [-6.01, 11.99, 28.86], [0.2, 0.93, 28.86], [-7.34, 9.91, 27.63], [-5.37, 13.84, 26.93], [-7.33, 9.91, 25.71], [3.99, 5.48, 25.67], [0.87, 1.17, 25.7], [-6.68, 11.76, 25.7], [-5.35, 13.86, 24.47], [-7.33, 9.9, 23.78], [-5.39, 13.81, 22.47], [-7.82, 11.39, 22.61], [-6.03, 11.96, 22.52], [0.2, 0.92, 22.43], [-7.33, 9.91, 21.21], [-1.43, 2.03, 33.21], [1.52, 3.01, 31.93], [-1.93, 3.51, 32.11], [-0.1, 4.12, 32.06], [2.15, 4.86, 32.08], [-1.43, 2.03, 30.82], [1.52, 3.02, 30.06], [-1.43, 2.03, 28.88], [1.03, 4.49, 28.85], [2.84, 5.1, 28.86], [-0.79, 3.89, 28.86], [1.52, 3.02, 27.63], [-1.43, 2.03, 26.93], [1.53, 3.02, 25.71], [-1.92, 3.5, 25.67], [-0.11, 4.12, 25.69], [2.19, 4.87, 25.7], [-1.41, 2.04, 24.44], [1.52, 3.02, 23.78], [-1.45, 2.04, 22.43], [1.08, 4.5, 22.59], [2.85, 5.1, 22.47], [-0.77, 3.91, 22.4], [1.39, 2.96, 21.09], [-2.42, 4.99, 33.21], [0.53, 5.96, 31.93], [-2.91, 6.46, 32.11], [-1.08, 7.07, 32.06], [1.16, 7.82, 32.08], [-2.42, 4.98, 30.82], [0.54, 5.97, 30.06], [-2.42, 4.98, 28.88], [0.04, 7.44, 28.85], [-3.06, 3.13, 28.86], [-1.77, 6.84, 28.86], [0.54, 5.97, 27.63], [-2.41, 4.98, 26.93], [0.54, 5.97, 25.71], [-2.91, 6.47, 25.67], [-1.1, 7.07, 25.69], [1.2, 7.82, 25.69], [-2.41, 4.99, 24.48], [0.57, 5.96, 23.79], [-2.42, 4.98, 22.51], [0.04, 7.44, 22.62], [-3.09, 3.15, 22.51], [-1.74, 6.81, 22.52], [0.62, 6.06, 21.25], [-3.4, 7.94, 33.21], [-0.45, 8.92, 31.93], [-3.9, 9.41, 32.11], [-2.07, 10.02, 32.06], [-4.74, 5.85, 32.08], [-3.4, 7.93, 30.82], [-0.44, 8.92, 30.06], [-3.4, 7.94, 28.88], [-0.94, 10.4, 28.85], [-4.05, 6.08, 28.86], [-2.76, 9.79, 28.86], [-0.45, 8.92, 27.63], [-3.4, 7.94, 26.93], [-0.45, 8.92, 25.71], [-3.9, 9.41, 25.67], [-2.09, 10.02, 25.7], [-4.71, 5.85, 25.69], [-3.42, 7.93, 24.44], [-0.48, 8.93, 23.79], [-3.38, 7.93, 22.43], [-0.99, 10.38, 22.59], [-4.07, 6.06, 22.41], [-2.76, 9.78, 22.47], [-0.54, 8.82, 21.25]], "largest_force_eV_per_A": 0.051}, "notes_on_the_results": {"warnings": ["The joined cell has rearranged, moving an atom of Pb in LaPb₃ by 1.2 Å, and another search could end elsewhere."]}, "run_times": ["structure search with the learned potential PET-MAD and D3 (168 atoms): 238 s on 16 vCPUs (Intel Xeon).", "r²SCAN+rVV10 relaxation of a slab in our DFT code, 5 runs (48 to 168 atoms): 48 to 564 s each on 16 vCPUs (Intel Xeon).", "r²SCAN+rVV10 single point of a slab in our DFT code, 5 runs (48 to 168 atoms): 67 to 619 s each on 16 vCPUs (Intel Xeon)."]}